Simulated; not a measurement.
{"formula": "AgIrF5", "space_group": "C2/c", "property": "band gap", "method": {"name": "HSE06, without phonons or spin–orbit coupling", "program": "The DFT code (and the DFT code for the ground state's spin–orbit coupling)", "known_error": "In our one test on a magnet of a 4d or 5d metal HSE06's gap was about 2 eV wider than the measured one, and in 44 magnetic insulators of 3d metals it missed by 0.7 eV on average."}, "notes": ["Whether the gap is direct is judged in the zone of the magnetic cell, which is twice as large as the crystal's primitive cell and folds its bands.", "Spin–orbit coupling, which is left out, may change this gap.", "An atomic sphere holds only a third to three quarters of a 4d or 5d ion's spin.", "The remaining notes are on the crystal's structure and ground state.", "The magnetic orders were compared without spin–orbit coupling, which is strong on Ir, and can change which is lowest.", "r²SCAN can choose the wrong magnetic order, or give one to a crystal that really has none."], "caution": "The crystal's structure or ground state is in some doubt; see the notes after the results.", "structure": {"cell": {"a": 8.823, "b": 9.893, "c": 6.282, "beta": 126.71}, "sites": [["Ag", "4e", 0, 0.1277, 0.25], ["Ir", "4c", 0.25, 0.25, 0], ["F", "4e", 0, 0.6595, 0.25], ["F", "8f", 0.1422, 0.084, 0.0154], ["F", "8f", 0.25, 0.3068, 0.2933]], "relaxed_in": "r²SCAN", "starting_structure": "a guess, made by putting other elements into another crystal's structure, and relaxing or resizing it with learned potentials"}, "values": {"band_gap_eV": 2.02, "gap_type": "indirect", "least_direct_gap_eV": 2.07, "band_gap_with_spin_orbit_eV": null, "sizes_of_the_largest_moments_within_atomic_spheres_μB": {"Ir": 0.52}}, "ground_state": {"method": "r²SCAN", "program": "The DFT code, and the DFT code for spin–orbit coupling, in r²SCAN's locally collinear form", "energy_above_hull_meV_per_atom": 0, "band_gap_eV": 0.44, "band_gap_with_spin_orbit_eV": 0.49, "magnetic_order": "antiferromagnetic", "kind_of_order_is_decided_in_this_method": false}, "notes_on_the_results": {"notes": ["HSE06 with spin–orbit coupling isn't set up here for magnets. The change that the coupling makes in r²SCAN would leave a gap of 2.07 eV, but what it does to this partly filled shell there needn't hold in HSE06.", "The remaining notes are on the crystal's structure and ground state.", "The magnetic order is undecided, since the lowest states are too close to rank with confidence.", "Spin–orbit coupling takes the ground state's largest spin moment from 0.46 to 0.27 μB.", "The two runs' gaps are 0.52 eV with the coupling and 0.47 eV without it, and the gap that is given adds that change to the ground state's own. With the coupling, single spins ended up to 84° from their starting order and axis, so its changes include that.", "With spin–orbit coupling, Ir's spin density can point many ways within each atom, and r²SCAN has no unique form for that. The run with it takes the locally collinear form, which follows the spin's direction at each point. The gap and Ir's spin can depend strongly on that choice, and on the code. The projected form, which is the DFT code's default and takes only the spin along one axis, tends to give narrower gaps, and the multicollinear form wider ones. None is known to be the most accurate."]}, "run_times": {"this_property": ["HSE06 single point with band energies (28 atoms, 20 k-points, bands at 7 k-points, spin-polarised): 1.9 min on 16 vCPUs (AMD EPYC)."]}}